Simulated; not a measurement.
{"formula": "Ca12P5N2", "space_group": "C2/m", "property": "Bader charges", "method": {"name": "r²SCAN+rVV10, with Bader's analysis of the density", "program": "our DFT code", "known_error": "In our tests on over 100 crystals, our DFT code's and VASP's mean charges of an element differed by 0.01 e in the median, and by about 0.3 e at most, in perchlorates, where our DFT code's match a calculation with all the electrons."}, "notes": ["Sites are numbered by element in the order of the structure's list, and are given only where an element's atoms differ by 0.05 e or more.", "A Bader charge is not an oxidation state: in a salt it's usually smaller, and in an alloy it also counts how the atoms share the space.", "Our own script averages the atoms' charges, and gives any maximum of the density on a bond between two like atoms of a non-metal or metalloid to those atoms.", "Electrons between the atoms, as in an electride, count as an atom's unless the density has a maximum there."], "caution": "The crystal's structure or ground state is in some doubt; see the notes after the results.", "structure": {"cell": {"a": 15.703, "b": 7.248, "c": 8.947, "beta": 106.5}, "sites": [["Ca", "4i", 0.0043, 0, 0.3226], ["Ca", "4i", 0.499, 0, 0.315], ["Ca", "8j", 0.1511, 0.2491, 0.0729], ["Ca", "8j", 0.1629, 0.2583, 0.5836], ["P", "2a", 0, 0, 0], ["P", "4i", 0.3089, 0, 0.1511], ["P", "4i", 0.3142, 0, 0.6623], ["N", "4h", 0, 0.2464, 0.5]], "relaxed_in": "r²SCAN+rVV10", "starting_structure": "a calculated one from the Alexandria database"}, "values": {"mean_charges_e": {"Ca": 1.31, "P": -2.32, "N": -2.09}, "charges_of_unlike_sites_e": {"Ca1": 1.05, "Ca2": 1.38, "Ca3": 1.39, "Ca4": 1.33, "P1": -2.38, "P2": -2.27, "P3": -2.33}, "mean_basin_volumes_Å3": {"Ca": 17.1, "P": 47.5, "N": 22.5}}, "ground_state": {"method": "r²SCAN+rVV10", "program": "our DFT code", "energy_above_hull_meV_per_atom": 79, "magnetic_order": "ferromagnetic", "kind_of_order_is_decided_in_this_method": false}, "notes_on_the_results": {"notes": ["The remaining notes are on the crystal's structure and ground state.", "The magnetic order is undecided, since the lowest states are too close to rank with confidence. DFT often gives a metal weak moments that the real one lacks, so this one's may not be real."]}, "run_times": {"this_property": ["Our DFT code, r²SCAN+rVV10 single point with Bader charges (19 atoms, 245 k-points, spin-polarised): 2.2 min on 16 vCPUs (AMD EPYC)."]}}